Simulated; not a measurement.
{"material": "amorphous Nb₁₂Ba₉Te₇₉ oxide", "family": "optical oxide films and glasses", "design": {"base": "Te", "second": "Ba", "second_percent": 9, "third": "Nb", "third_percent": 12, "fourth": null, "fourth_percent": 0}, "nominal_atomic_percent": {"Ba": 3.03, "Nb": 4.04, "O": 66.33, "Te": 26.6}, "method": "One cell of this glass, which learned potentials quenched from the melt and DFT then relaxed. One cell's values scatter about the glass's. Springs kept the hot anions from pairing. So fast a quench leaves more disorder than a real glass has, and the composition may really crystallise or unmix. VASP then calculated the cells in r²SCAN+rVV10 at one k-point, without spin. A cell counts as relaxed if no force is over 0.15 eV/Å. A learned potential proposes how the ions follow a strain or a field, and directions in which it slides are pinned. That can leave one cell's modulus a fifth too high. The moduli are Voigt's averages, an upper bound. Neighbours are counted within 1.32 times the cation's usual distance to its three nearest anions, and their means are over the cations. The mean bond length averages each kind of bond's median. The formation energy is from the elements' crystals and molecules, whose runs had their own cutoff and k-meshes, with no correction. The electrons' responses are plain r²SCAN's. The spectrum is of independent electrons on a finer mesh, with the empty bands raised by HSE06's shift. Tauc's line is fitted where α is 30,000 to 200,000 per cm, and no gap is given where it ends well below the cells' lowest transitions. The index is at 633 nm, from ε∞ in a finite field, with that spectrum's dispersion.", "check_against_measurements": {"summary": "Against measurements on dense films and bulk glasses of oxides and oxynitrides, this method's mean error, and its root-mean-square error in a change, were: density 1% low and 5% (45 cases); Young's modulus 18% low and 21% (29 cases); index 1% high and 3% (34 cases); dielectric constant κ 3% low and 37% (76 cases); Tauc gap 13% low and 23% (31 cases, and 1 with no value). Over amorphous materials of all sorts, they were 1% high and 2% for 50 bond lengths, and 1% high and 13% for 53 coordination numbers. No formation energy or thermal conductivity was compared.", "properties": {"density": {"bar": "met", "least_change_taken_as_resolved": "12%"}, "Young's modulus": {"bar": "missed, with an error in a change of 21% (23% among films), against a bar of 11% and 64% for predicting no change", "least_change_taken_as_resolved": "26%"}, "refractive index": {"bar": "missed, with an error in a change of 4.1% among films, against a bar of 3.5% and 19% for predicting no change", "least_change_taken_as_resolved": "7%"}, "dielectric constant κ": {"bar": "missed, with an error in a change of 37% (45% among films), against a bar of 15% and 90% for predicting no change", "least_change_taken_as_resolved": "57%"}, "Tauc gap": {"bar": "missed, with an error in a change of 23%, against a bar of 9% and 39% for predicting no change", "least_change_taken_as_resolved": "26%"}, "mean bond length": {"bar": "missed, with an error in a change of 2.7% among films, against a bar of 2% and 22% for predicting no change", "least_change_taken_as_resolved": "4%"}, "mean coordination number": {"bar": "missed, with an error in a change of 13% (15% among films), against a bar of 10% and 69% for predicting no change", "least_change_taken_as_resolved": "17%"}}}, "atoms_in_the_cell": {"Ba": 3, "Nb": 4, "O": 65, "Te": 26}, "density_g_per_cm3": 5.414, "youngs_modulus_gpa": 38.457, "mean_coordination": 4.758, "mean_bond_length_angstrom": 2.12, "formation_energy_ev_per_atom": -1.506, "static_dielectric_constant": 22.554, "refractive_index": 2.145, "tauc_gap_ev": 3.74, "bulk_modulus_gpa": 31.829, "shear_modulus_gpa": 14.807, "electronic_dielectric_constant": 4.343, "hse06_gap_between_levels_at_gamma_ev": 3.7, "failures": [], "structure_from_the_learned_potential": {"cubic_cell_side_angstrom": 11.507, "positions_angstrom": {"Ba": [[11.492, 6.507, 0.308], [0.318, 10.848, 8.848], [4.609, 1.17, 6.133]], "Nb": [[2.846, 4.912, 5.203], [2.831, 9.09, 11.445], [9.464, 4.542, 2.906], [8.743, 9.542, 3.488]], "O": [[2.94, 7.947, 10.137], [7.177, 9.073, 5.071], [3.271, 10.334, 1.811], [1.805, 9.241, 7.104], [0.812, 9.362, 11.09], [1.821, 2.098, 6.184], [6.725, 2.639, 10.967], [9.563, 2.809, 11.065], [5.002, 11.486, 8.868], [6.482, 7.167, 6.719], [9.356, 10.295, 5.179], [4.54, 6.013, 4.823], [4.104, 5.275, 9.166], [11.234, 3.595, 6.346], [8.857, 6.227, 7.611], [1.175, 0.003, 3.519], [9.664, 7.228, 10.044], [9.009, 6.169, 1.659], [7.13, 10.88, 3.205], [7.27, 0.443, 5.882], [11.015, 1.887, 8.267], [1.734, 8.164, 1.52], [1.154, 4.502, 4.448], [2.841, 5.333, 0.339], [10.776, 1.138, 5.611], [2.216, 4.691, 6.97], [4.937, 4.935, 2.232], [9.651, 10.78, 2.528], [6.976, 9.418, 9.123], [1.048, 8.917, 4.184], [4.043, 2.831, 0.813], [0.789, 3.058, 10.995], [3.627, 3.544, 4.118], [7.396, 7.724, 11.294], [10.068, 3.013, 3.888], [10.82, 4.18, 1.533], [2.388, 1.176, 8.527], [8.195, 2.49, 8.684], [5.37, 0.64, 0.915], [10.006, 8.972, 8.034], [9.901, 8.877, 0.654], [7.502, 8.497, 2.309], [10.987, 7.449, 6.079], [9.317, 0.111, 7.656], [7.749, 4.007, 2.787], [4.888, 9.792, 11.098], [2.726, 10.753, 10.257], [9.886, 5.678, 4.324], [5.45, 9.87, 6.926], [1.251, 5.57, 9.667], [7.434, 4.85, 5.742], [7.843, 1.482, 1.692], [1.613, 0.884, 1.018], [4.217, 7.908, 1.188], [10.626, 0.056, 11.273], [2.2, 6.895, 5.511], [2.57, 6.017, 2.959], [4.127, 7.607, 7.266], [7.516, 10.486, 0.185], [4.825, 2.512, 8.679], [10.036, 8.16, 3.525], [5.994, 1.78, 3.706], [6.832, 6.395, 3.652], [4.694, 3.978, 6.454], [3.232, 10.64, 5.016]], "Te": [[3.185, 4.178, 1.981], [8.072, 10.371, 6.61], [3.154, 7.84, 2.757], [11.486, 7.145, 4.339], [7.218, 6.772, 1.573], [2.716, 0.506, 2.455], [6.085, 2.436, 1.34], [1.399, 10.454, 5.255], [5.871, 4.755, 4.151], [1.126, 3.065, 7.68], [5.941, 10.286, 1.194], [8.16, 6.569, 5.806], [9.55, 1.911, 6.99], [5.133, 9.518, 8.964], [8.242, 1.628, 10.325], [2.583, 4.419, 10.176], [5.413, 4.214, 8.177], [3.622, 0.934, 9.917], [7.758, 1.113, 3.647], [10.414, 7.182, 8.263], [8.585, 9.027, 10.605], [2.259, 7.417, 7.358], [0.31, 2.565, 4.674], [11.236, 10.261, 1.004], [5.364, 8.363, 5.708], [11.117, 2.352, 0.697]]}}, "structure_relaxed_by_dft": {"cubic_cell_side_angstrom": 11.64, "positions_angstrom": {"Ba": [[11.598, 6.634, 0.307], [0.316, 10.969, 8.968], [4.632, 1.136, 6.194]], "Nb": [[2.908, 5.009, 5.347], [2.868, 9.233, 11.605], [9.586, 4.611, 2.933], [8.802, 9.695, 3.539]], "O": [[2.931, 8.127, 10.261], [7.175, 9.218, 5.129], [3.271, 10.492, 1.845], [1.838, 9.299, 7.22], [0.843, 9.545, 11.296], [1.866, 2.126, 6.241], [6.829, 2.46, 10.944], [9.648, 2.785, 11.115], [5.008, 11.588, 8.951], [6.546, 7.287, 6.77], [9.362, 10.487, 5.219], [4.652, 6.081, 4.862], [4.106, 5.255, 9.285], [11.415, 3.598, 6.409], [8.922, 6.431, 7.709], [1.156, 11.518, 3.627], [9.816, 7.426, 10.134], [9.094, 6.245, 1.702], [7.225, 11.06, 3.262], [7.279, 0.477, 5.987], [11.173, 1.863, 8.278], [1.751, 8.234, 1.546], [1.254, 4.523, 4.552], [3.041, 5.273, 0.352], [10.951, 1.189, 5.612], [2.204, 4.714, 7.089], [5.012, 4.976, 2.283], [9.723, 10.908, 2.566], [7.048, 9.597, 9.241], [1.095, 8.951, 4.33], [4.076, 2.676, 1.2], [0.767, 3.029, 11.156], [3.715, 3.678, 4.127], [7.565, 7.855, 11.458], [10.309, 3.141, 3.935], [10.852, 4.231, 1.475], [2.429, 1.124, 8.593], [8.373, 2.443, 8.704], [5.486, 0.625, 0.849], [10.182, 9.107, 8.061], [10.038, 9.052, 0.632], [7.617, 8.583, 2.367], [11.179, 7.414, 6.182], [9.459, 0.111, 7.627], [7.916, 3.963, 2.865], [4.929, 9.92, 11.241], [2.75, 10.944, 10.449], [10.001, 5.805, 4.338], [5.496, 9.965, 7.034], [1.296, 5.625, 9.911], [7.517, 4.955, 5.83], [7.967, 1.476, 1.632], [1.49, 0.855, 1.181], [4.223, 8.049, 1.213], [10.766, 0.07, 11.43], [2.331, 6.933, 5.647], [2.665, 6.104, 2.997], [4.197, 7.727, 7.38], [7.593, 10.576, 0.205], [4.818, 2.536, 8.654], [10.145, 8.329, 3.679], [6.061, 1.82, 3.423], [6.936, 6.419, 3.626], [4.606, 4.069, 6.506], [3.213, 10.763, 5.152]], "Te": [[3.234, 4.196, 2.125], [8.117, 10.572, 6.667], [3.166, 7.925, 2.779], [11.548, 7.231, 4.397], [7.321, 6.882, 1.609], [2.66, 0.474, 2.554], [6.162, 2.421, 1.271], [1.386, 10.527, 5.346], [5.908, 4.831, 4.138], [1.158, 3.071, 7.732], [5.984, 10.415, 1.161], [8.213, 6.66, 5.906], [9.719, 1.914, 7.009], [5.221, 9.635, 9.053], [8.38, 1.565, 10.335], [2.604, 4.432, 10.353], [5.373, 4.252, 8.216], [3.651, 0.924, 9.984], [7.851, 1.18, 3.532], [10.52, 7.324, 8.338], [8.704, 9.175, 10.761], [2.339, 7.505, 7.482], [0.374, 2.617, 4.723], [11.375, 10.43, 1.032], [5.425, 8.491, 5.787], [11.155, 2.397, 0.68]]}}, "run_times": ["melt and quench on the learned potential PET-MAD-S 1.6 (with VASP's single points, to correct its pressure), 6 runs (98 to 101 atoms): 6,973 to 12,409 s each on 4 vCPUs (AMD EPYC).", "r²SCAN+rVV10 relaxation in VASP, 6 runs (98 to 101 atoms): 706 to 3,034 s each on 16 vCPUs (AMD EPYC, Intel Xeon).", "r²SCAN response to a field in VASP, 4 runs (98 to 101 atoms): 1,636 to 2,931 s each on 16 vCPUs (AMD EPYC, Intel Xeon).", "r²SCAN+rVV10 force constants in VASP, 4 runs (98 to 101 atoms): 623 to 1,157 s each on 16 vCPUs (AMD EPYC, Intel Xeon).", "r²SCAN+rVV10 elastic constants in VASP, 6 runs (98 to 101 atoms): 1,103 to 2,515 s each on 16 vCPUs (AMD EPYC, Intel Xeon).", "HSE06 levels in VASP, 4 runs (98 to 101 atoms): 188 to 387 s each on 16 vCPUs (AMD EPYC, Intel Xeon).", "r²SCAN optical spectrum in VASP, 4 runs (98 to 101 atoms): 704 to 1,619 s each on 16 vCPUs (AMD EPYC)."]}